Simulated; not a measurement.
{"formula": "PuAl4", "space_group": "Imma", "property": "electric field gradients and quadrupole couplings", "method": {"name": "r²SCAN", "program": "dft", "known_error": "In our tests on 74 crystals, none a known magnet or with a U, 83 quadrupole couplings lay typically 10% from the measured ones, but small ones can be far off, and in four salts with nearly degenerate d orbitals Fe's Mössbauer splittings were mostly 1.6 to 3 times too large."}, "notes": ["The gradients are for atoms at rest. Vzz is the tensor's principal value of largest size. A coupling is the size of eQVzz/h, for the isotope's tabulated quadrupole moment Q (Stone, IAEA, INDC(NDS)-0833, 2021). A site's number counts its element's sites in the structure's order.", "Spin–orbit coupling is left out, which can move the gradients at and beside Pu. In our tests it moved some heavy elements' by next to nothing, and Bi's in Bi₂Se₃ by over half.", "The remaining notes are on the crystal's structure and ground state.", "A partly filled 5f shell has several states in r²SCAN, and a calculation can end in one that is up to 0.1 eV per atom above the lowest, with another gap and another ranking of the magnetic orders. In our tests, r²SCAN's volumes for metals with moments on plutonium ran from 6% too small to 10% too large.", "The ground state's moments on plutonium are the spins alone, without the orbital moments that spin–orbit coupling brings. The real moments on plutonium, and their order, may be quite different, and in many such metals they vanish.", "DFT can miss strong correlation in the 5f bands of plutonium, so the real states at the Fermi level may be quite different.", "r²SCAN can give a metal moments that are too large, or that the real one lacks, and can choose the wrong order."], "caution": "Some of these results are doubtful; see the notes after them.", "structure": {"cell": {"a": 4.385, "b": 6.245, "c": 13.735}, "sites": [["Pu", "4e", 0, 0.25, 0.3882], ["Al", "4a", 0, 0, 0], ["Al", "4e", 0, 0.25, 0.6136], ["Al", "8h", 0, 0.0293, 0.8019]], "relaxed_in": "r²SCAN", "starting_structure": "a calculated one from the Materials Project"}, "values": {"sites": {"Pu": {"Vzz_1e21_V_per_m2": null}, "Al1": {"Vzz_1e21_V_per_m2": 2.21, "asymmetry": 0.8, "isotope": "27Al", "quadrupole_coupling_size_MHz": 7.82, "highest_NQR_line_MHz": 2.14}, "Al2": {"Vzz_1e21_V_per_m2": -1.26, "asymmetry": 0.74, "Vzz_axis": "along b (towards a neighbouring Pu)", "isotope": "27Al", "quadrupole_coupling_size_MHz": 4.46, "highest_NQR_line_MHz": 1.23}, "Al3": {"Vzz_1e21_V_per_m2": 0.6, "asymmetry": 0.36, "Vzz_axis": "at 70° to its shortest bond (to Al)", "isotope": "27Al", "quadrupole_coupling_size_MHz": 2.14, "highest_NQR_line_MHz": 0.628}}}, "ground_state": {"method": "r²SCAN", "program": "dft", "energy_above_hull_meV_per_atom": 2, "magnetic_order": "antiferromagnetic"}, "notes_on_the_results": {"notes": ["In 10²¹ V/m², Vzz comes out as +13.0 (asymmetry 0.11) at Pu. That isn't given as a value, since the f shell may be partly filled, and this calculation can't be relied on for which of its orbitals are filled.", "By Löwdin's projections, Al1's p orbital along the axis of Vzz holds 0.55 electrons, and the two across it 0.65 each on average; Al2's p orbital along the axis of Vzz holds 0.68 electrons, and the two across it 0.63 each on average; Al3's p orbital along the axis of Vzz holds 0.66 electrons, and the two across it 0.69 each on average. These counts move charge from anions to cations, so they compare only between sites with like neighbours, and to about 0.03 electron. In our tests an imbalance of under 0.2 electron followed the gradient poorly.", "The gradients are those of the magnetic state, whose order, uneven filling of the orbitals or slight distortion can give a site a gradient or an asymmetry that the structure's symmetry forbids. Where it makes a site's atoms differ, the largest is given. Vzz runs from +0.45 to +0.60 at Al3. An NQR line leaves out the hyperfine field of that order, which would split it.", "Where the asymmetry is near 1, Vzz's sign and axis say little.", "The remaining notes are on the crystal's structure and ground state.", "Learned potentials relaxed some other structures of this formula and put them higher, and DFT didn't calculate them, so one may still be lower.", "In its magnetic order, a distortion strains the crystal by up to 0.3% and shifts atoms by up to 0.02 Å, which is averaged out in the structure that is given."]}, "run_times": {"this_property": ["r²SCAN single point with electric field gradients, 2 runs (20 atoms, spin-polarised): 78 s (294 k-points) and 2.0 min (576 k-points) on 16 vCPUs (AMD EPYC).", "r²SCAN single point (20 atoms, 294 k-points, spin-polarised): 1.9 min on 16 vCPUs (AMD EPYC).", "Together these used 83 vCPU-minutes."]}}